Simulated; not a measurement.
{"formula": "MgS", "space_group": "F-43m", "property": "phonon-limited carrier mobility", "of": {"carriers": "holes"}, "method": {"name": "Iterated Boltzmann equation with all phonons and electron–phonon matrix elements in PBEsol at the structure given, dipoles and quadrupoles included, on bands that our own script fitted to HSE06's, with spin–orbit coupling in the bands but not in the permittivities", "program": "ABINIT 10.8.3, and our DFT code for HSE06's bands"}, "notes": ["The remaining notes are on the crystal's structure and ground state.", "The gap in r²SCAN is typically 20 to 30% too narrow, by our tests."], "caution": "Some of these results are doubtful; see the notes after them.", "structure": {"cell": {"a": 5.663}, "sites": [["Mg", "4a", 0, 0, 0], ["S", "4c", 0.25, 0.25, 0.25]], "relaxed_in": "r²SCAN", "starting_structure": "a calculated one from the Open Quantum Materials Database"}, "values": {"drift_mobility_300K_cm2_per_V_s": 8.6, "weighted_mobility_300K_cm2_per_V_s": 57, "diffusion_coefficient_300K_cm2_per_s": 0.22, "momentum_relaxation_time_300K_fs": 9.1, "acoustic_branches_share_of_resistance_to_nearest_5_percent": 30, "conductivity_mass_300K_in_electron_masses": 1.9, "density_of_states_mass_of_all_valleys_300K_in_electron_masses": 3.5, "effective_density_of_states_300K_1e19_per_cm3": 17, "modelled_seebeck_coefficient_at_1e18_per_cm3_300K_microvolt_per_K": 630, "modelled_highest_power_factor_300K_microwatt_per_cm_K2": 8.6, "electronic_permittivity": 3.7, "static_permittivity": 6.3, "highest_phonon_energy_meV": 54}, "ground_state": {"method": "r²SCAN", "program": "our DFT code", "energy_above_hull_meV_per_atom": 31, "magnetic_order": "none"}, "notes_on_the_results": {"notes": ["The holes lie in one valley at Γ. The band nearest the gap holds 91% of the holes, and the next bands hold the rest.", "The permittivities are PBEsol's, with its gap widened by 1.24 eV, as much as HSE06 widens it between PBEsol's edges. 1/ε∞ − 1/ε₀, together with the polar phonons' energy, sets how strongly those of long wavelength scatter. At shorter wavelengths the scattering keeps more of PBEsol's own screening.", "The Seebeck coefficient and the power factor are from a model with these carriers alone, in which the conductivity is a power of the energy, fitted to the Boltzmann equation's solution. The power factor is the highest within the doping that the model covers, at about 3 × 10²⁰ per cm³. The model leaves out scattering by dopants, screening by their carriers, and phonon drag. In our tests on 19 samples of seven crystals, within the doping that it covers, it gave 0.3 to 1.4 times the measured Seebeck coefficients, and typically 0.8 times. It gave 1.2 to 6 times four measured power factors. Whether a crystal with so wide a gap can be doped that far isn't calculated. With a third as many wavevectors the power factor is 22% higher. On that mesh the mobility changes the other way, so the difference comes from the model's fitted exponent or the density-of-states mass.", "With PBEsol's own bands (conductivity mass 2.1 mₑ) and electronic permittivity (4.2), the mobility would be about 0.86 times as high. With a third as many wavevectors for the carriers, the mobility is 11% lower, so a finer mesh would probably raise it further.", "The holes are scattered so strongly that they may be trapped as polarons and hop. Their mobility would then be far lower than this.", "The remaining notes are on the crystal's structure and ground state.", "The crystal lies 31 meV per atom above another structure of this formula, a measured one (COD 9008672) in space group Fm-3m."], "on_the_method": {"known_error": "It leaves out defects, dopants, polarons and two-phonon scattering, and our tests, in which ten mobilities came out 0.7 to 3.2 times those measured, had no carriers as slow as these."}}, "run_times": {"this_property": ["ABINIT, PBEsol search for band valleys with its ground state (2 atoms, bands with spin–orbit coupling): 57 s on 32 vCPUs (AMD EPYC).", "ABINIT, PBEsol DFPT electron–phonon coupling with its ground state and iterative Boltzmann mobilities (2 atoms, 4×4×4 q-mesh, k-meshes up to 30×30×30 near the band edge, bands with spin–orbit coupling): 8.2 min on 32 vCPUs (AMD EPYC)."]}}